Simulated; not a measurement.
{"step": "BCl* + H* → HCl* + B*", "face": "Mo(321)", "about": "Part of a network of reactions for the thermal atomic layer deposition of Mo on itself. The slab was cut from the crystal at rev-vdW-DF2's lattice (a = 3.149 Å), and is 8.2 Å thick, with its lowest 45% of atoms held. It has narrow (110) terraces, between close-packed steps. In rev-vdW-DF2's tests of this slab with Cl, CO and an adatom, a finer k-mesh than the energies' moved an energy of adsorption by up to 0.02 eV (0.9%), a wider cell (where the site was the same) by 0.010 eV (0.5%), and more held layers by 0.007 eV (0.4%), where the percentages are of those energies' mean size.", "method": "Plane-wave PAW DFT in our DFT code. rev-vdW-DF2 made the structures and vibrations, from starts that learned potentials proposed, and r²SCAN+rVV10, optB88-vdW and RPBE are single points on those structures. optB88-vdW is close kin to rev-vdW-DF2, so their agreement shows little, and RPBE has no dispersion, so it binds large fragments too weakly. A star marks what is adsorbed. Each fragment is alone in its cell on a clean face, where a film that grows is crowded and rough. Energies are electronic, with no zero-point energy unless they say so. The slab is Mo66, with its lowest 30 atoms held, in a cell of 1.11 nm² by 27.5 Å, with a dipole correction. Its k-mesh is 2×2 shifted for structures and 3×3 for energies, which are extrapolated from a Gaussian smearing of 0.2 eV. Each energy had a search for lower electronic states. rev-vdW-DF2's also tested for a magnet, and the other methods have spin only where it found one. Wavenumbers are with the slab held still, so by the reduced mass the stretch of a bond to one of its atoms is too low, by up to about half where that atom is much the lighter. Reactants and products are each at their lowest found, and apart, from runs that aren't among those timed here. Atoms count as bonded within 1.22 times the sum of their covalent radii plus 0.1 Å, and hollows of different stacking aren't told apart.", "search": "The learned potential PET-MAD began 36 scans and 80 guesses with the bonds half made, and refined the lowest. Another learned potential climbed from 32 copies of the lowest tops. DFT tried 1 of the lowest paths, and a lower one may exist. Moves between sites and conformers are taken to be faster than the step. One calculator jumped between all these structures, which is the likely cause of any warning on its trajectory's energy.", "known_errors": ["Against 15 barriers of small molecules on Ru, Rh, Ir and NiAl, derived from measurements (three are those of functionals that match molecular beams, one of them RPBE), the mean absolute error was 0.41 eV (46% of the mean size) in rev-vdW-DF2, 0.50 (55%) in r²SCAN+rVV10, 0.35 (39%) in optB88-vdW and 0.16 (18%) in RPBE. On average rev-vdW-DF2 put the 7 from the gas 0.56 eV (77%) too low, the 5 splittings on the surface 0.29 eV (31%) too low and the 3 recombinations 0.28 eV (22%) too high. In rev-vdW-DF2, 29 differences between them of over 0.2 eV (0.87 on average) were 58% off, and 86% had the right sign. So rev-vdW-DF2 missed our pass mark (0.2 eV and 25%, with differences under 50% off and 85% right in sign). RPBE met it. Trends between faces are barely tested. No measured case had a halogen, a precursor or a large ligand, or was on Mo or a silicide.", "A random 162 steps were searched again on PET-MAD alone, about three times as hard and from another seed. In rev-vdW-DF2 its top was over 0.1 eV lower (about 14% of a typical barrier) in 24, and that much higher in 11. Only 10 of the lower ones were converged saddles that lead to the products, and those were at most 0.5 eV lower.", "As a test of the program alone, VASP made r²SCAN+rVV10 single points on the same structures for 1099 steps of smaller fragments without spin. Its barriers differed from our DFT code's by a mean 0.004 eV (0.6% of their mean size), and by at most 0.03."], "outcome": "On the lowest proposed path DFT couldn't converge this step's saddle, so the barrier is only an estimate, which may be too high or too low. The top is no stationary point: DFT relaxed it with its reacting coordinates held where PET-MAD's path was highest, and with springs on any other bond within the adsorbate that was about to part. ", "reaction_energy_eV": {"rev-vdW-DF2": 2.01, "r²SCAN+rVV10": 2.12, "optB88-vdW": 2.01, "RPBE": 1.97, "range": "0.15 eV, 7% of their mean size (0.11 eV without RPBE)", "signs": "agree"}, "in_rev-vdW-DF2": {"apart": {"BCl*": "B to 4 Mo; Cl to 1 Mo", "H*": "H to 2 Mo", "B*": "B to 4 Mo", "HCl*": "Cl to 2 Mo"}, "at_the_top": {"bonds_to_the_slab_Å": {"B1–Mo(s)": [2.18, 2.2, 2.3, 2.35], "Cl2–Mo(s)": [2.53, 2.61]}, "own_bonds_Å": {"B1–Cl2": 2.2}, "bader_charge_e": -1.1, "bader_charges_e": {"B1": -0.53, "Cl2": -0.44, "H3": -0.13}, "work_function_eV": {"clean": 4.45, "with_it": 4.78}, "d_band_centre_of_the_bonded_atoms_when_clean_eV": -0.19, "largest_move_of_a_slab_atom_Å": 0.22, "wavenumbers_cm-1": "614i 29i 121 239 279 350 430 465 571"}}, "run_times": ["a search for a fragment's poses with the learned potential PET-MAD (68 atoms): 118 s on 16 vCPUs (Intel Xeon).", "a search for a step's saddles with the learned potential PET-MAD (69 atoms): 1,408 s on 16 vCPUs (Intel Xeon).", "rev-vdW-DF2 search for a saddle and its ends in our DFT code, with the learned potential PET-MAD choosing the steps (69 atoms): 886 s on 16 vCPUs (AMD EPYC).", "rev-vdW-DF2 relaxation of a slab in our DFT code (66 atoms): 29 s on 16 vCPUs (AMD EPYC).", "rev-vdW-DF2 single point on a slab in our DFT code, with a search for lower electronic states, 3 runs (66 to 69 atoms): 27 to 373 s each on 16 vCPUs (AMD EPYC).", "r²SCAN+rVV10 single point on a slab in our DFT code, with a search for lower electronic states, 2 runs (66 to 69 atoms): 185 to 473 s each on 16 vCPUs (AMD EPYC, Intel Xeon).", "optB88-vdW single point on a slab in our DFT code, with a search for lower electronic states, 2 runs (66 to 69 atoms): 40 to 65 s each on 16 vCPUs (AMD EPYC).", "RPBE single point on a slab in our DFT code, with a search for lower electronic states, 2 runs (66 to 69 atoms): 35 to 55 s each on 16 vCPUs (AMD EPYC).", "searches for saddles and their ends with a learned potential, and not DFT (69 atoms): 23 s on one shared H100.", "rev-vdW-DF2 force constants of an adsorbate by finite differences in our DFT code (69 atoms): 303 s on 16 vCPUs (AMD EPYC)."]}